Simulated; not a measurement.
{"formula": "CsKUCl6", "space_group": "P-31c", "property": "refractive index and optical absorption", "method": {"name": "r²SCAN+U by independent particles, moved to HSE06's gap, without excitons, local fields, phonons or spin–orbit coupling", "program": "dft", "known_error": "We have no test on magnets, and in our tests on 54 other crystals with direct gaps over 1.2 eV, it missed the refractive index measured below the gap by 3% on average."}, "notes": ["In a magnet one shift for all transitions is crude, and those within an ion's own shell, which colour many such crystals, are missing. With uranium, spin–orbit coupling could lower the edge by anything from almost nothing to about 1.2 eV, and no value from this spectrum is corrected for that. If p, d or f levels of uranium form a band edge, spin–orbit coupling mixes them, which can brighten a weak or forbidden transition, though not one that parity forbids. r²SCAN+U misplaces the f levels of uranium, so the transitions from or to them are unreliable.", "Spin–orbit coupling, which is left out, splits a partly filled f shell, and may change the gap and this spectrum markedly.", "The onsets share the error of HSE06's gap. We have no test on such magnets, and in our tests on four magnetic dioxides of actinides HSE06 missed the measured gap by 0.3 eV on average.", "The remaining notes are on the crystal's structure and ground state.", "The ground state's moments on uranium are the spins alone, without the orbital moments that spin–orbit coupling brings. The real moments on uranium, and their order, may be quite different, or they may vanish.", "In our tests on UO₂, CeO₂ and CeF₃, the gap in r²SCAN+U was about 1 to 3 eV too narrow (against the measured gaps in Chen and Kaltsoyannis, J. Phys. Chem. C 126, 11426, 2022; Lukens et al., Chemical Science, 2023; and Itoh et al., Journal of Luminescence, 2009).", "With spin–orbit coupling a gap in r²SCAN+U is usually too narrow, so it needn't be nearer the real one than the gap without.", "r²SCAN+U can choose the wrong magnetic order, or give one to a crystal that really has none."], "caution": "The crystal's structure or ground state is in some doubt; see the notes after the results.", "values": {"refractive_index_at_long_wavelengths": 1.56, "electronic_permittivity": 2.44, "refractive_index_at_589_nm": 1.58, "refractive_index_at_589_nm_by_polarisation": {"across c": 1.59, "along c": 1.58}, "birefringence_at_long_wavelengths": 0.01, "birefringence_at_589_nm": 0.011, "abbe_number": 37, "onset_of_direct_absorption_at_1_per_μm_eV": 4.88, "onset_above_band_gap_eV": 1.54, "onset_of_direct_absorption_at_10_per_μm_eV": 4.96, "direct_absorption_at_589_nm_per_μm": 0, "efficiency_of_an_ideal_solar_cell_0.5_μm_thick_by_direct_absorption_percent": 0.1}, "structure": {"cell": {"a": 7.737, "c": 14.043}, "sites": [["Cs", "2b", 0, 0, 0], ["K", "2c", "1/3", "2/3", 0.25], ["U", "2d", "2/3", "1/3", 0.25], ["Cl", "12i", 0.048, 0.3961, 0.641]], "relaxed_in": "r²SCAN+U (U = 1 eV on uranium)", "starting_structure": "a calculated one from the Alexandria database"}, "ground_state": {"method": "r²SCAN+U", "program": "dft", "energy_above_hull_meV_per_atom": 29, "magnetic_order": "ferromagnetic", "kind_of_order_is_decided_in_this_method": false}, "notes_on_the_results": {"notes": ["Every transition is moved up by 1.40 eV, which makes the least direct gap 3.33 eV, as in HSE06. That is also its band gap.", "The transition across r²SCAN+U's least direct gap, at M, is forbidden or nearly so: its Kane energy 2|p|²/m is under 0.01 eV. The first transition at that point whose mean Kane energy is 1 eV or more lies 2.60 eV higher.", "Direct absorption that is under 1 per μm, but can still matter in a thick piece, begins at the least direct gap of 3.33 eV.", "The polarisations' onsets lie close together: their spread, from where one reaches 1 per μm to where all do, is 0.01 eV.", "Up to 10 eV, the mean ε₂, smoothed by 0.1 eV, has 7 peaks, of which the lowest in energy and the most prominent are 0.54 at 5.0 eV, 1.6 at 6.0 eV, 1.5 at 6.7 eV and 3.4 at 8.0 eV.", "The remaining notes are on the crystal's structure and ground state.", "The magnetic order is undecided, since the lowest states are too close to rank with confidence. The spins lie 7.7 Å or more apart and hardly couple, so they would be paramagnetic at all but the lowest temperatures."]}, "run_times": {"this_property": ["HSE06 single point with band energies (18 atoms, 12 k-points, bands at 2 k-points, spin-polarised): 6.9 min on 16 vCPUs (Intel Xeon).", "HSE06 single point with band energies (18 atoms, 12 k-points, bands at 2 k-points, spin-polarised): 3.2 min on 32 vCPUs (Intel Xeon).", "PBEsol+U single point, 2 runs (18 atoms, 4 k-points, spin-polarised): 10 to 14 s each on 4 vCPUs.", "PBEsol+U search for the lowest filling of the orbitals (18 atoms, 4 k-points, spin-polarised, light settings): 47 s on 4 vCPUs (Intel Xeon).", "r²SCAN+U single point with independent-particle optics, 2 runs (18 atoms, 75 k-points, spin-polarised): 51 s (1 k-point for the optics, 64 empty bands) and 24 min (145 empty bands, k·p interpolation between the k-points) on 16 vCPUs (Intel Xeon).", "Together these used 10 vCPU-hours."]}}